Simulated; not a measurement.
{"formula": "CuMgCl3", "space_group": "P2_1/m", "property": "effective masses", "method": {"name": "r²SCAN+rVV10 without spin–orbit coupling or phonons, as the bare bands' conductivity masses, averaged over each edge's carriers at 300 K", "program": "The DFT code and BoltzTraP2 26.3.1", "known_error": "We have no test on bands as narrow as its holes', whose masses depend strongly on the functional, and whose real carriers often hop as small polarons, while in our tests the electrons' masses of 12 semiconductors were 8% off HSE06's."}, "notes": ["A carrier's mass is the harmonic mean over directions.", "The distance to the next band is the least at one k-point, among the states within 0.1 eV of the edge.", "Values are capped at 50 mₑ. A heavier mass is only rough, and the interpolation's noise can make it far too light.", "The remaining notes are on the crystal's structure and ground state.", "r²SCAN binds monovalent Cu in halides too weakly against divalent Cu and the metal, by 0.3 to 0.5 eV for each Cu atom in our tests against measurement. So it makes the real CuCl, CuBr and CuI unstable, and halides with less Cu too stable.", "r²SCAN+rVV10 puts Cu's and Ag's filled d levels too high, so such a compound's gap is typically 1 to 2 eV too narrow, and can close."], "caution": "The crystal's structure or ground state is in some doubt; see the notes after the results.", "values": {"electron_mass_mₑ": 0.37, "electron_masses_by_direction_mₑ": {"normal to the bc plane": 0.33, "along b": 0.34, "along c": 0.49}, "electron_density_of_states_mass_mₑ": 0.37, "effective_density_of_conduction_states_at_300_K_per_cm3": 5.7e+18, "conduction_bottom_at": "Γ", "distance_to_the_next_conduction_band_eV": 1.15, "hole_mass_mₑ": 3.4, "hole_masses_by_direction_mₑ": {"along b": 1.6, "along a": 3.8, "along c": "over 50"}, "hole_density_of_states_mass_mₑ": 4.7, "effective_density_of_valence_states_at_300_K_per_cm3": 2.6e+20, "valence_top_at": "Γ", "distance_to_the_next_valence_band_eV": 0.05}, "structure": {"cell": {"a": 6.428, "b": 3.7, "c": 8.757, "beta": 91.53}, "sites": [["Cu", "2e", 0.1105, 0.25, 0.3489], ["Mg", "2e", 0.4102, 0.25, 0.8308], ["Cl", "2e", 0.0888, 0.25, 0.6662], ["Cl", "2e", 0.4522, 0.25, 0.3277], ["Cl", "2e", 0.7283, 0.25, 0.0036]], "relaxed_in": "r²SCAN+rVV10", "starting_structure": "a calculated one from the Alexandria database"}, "ground_state": {"method": "r²SCAN+rVV10", "program": "dft", "energy_above_hull_meV_per_atom": 42, "magnetic_order": "none"}, "notes_on_the_results": {"notes": ["Holes, whose edge lies at Γ: 1.60 mₑ along b, 3.75 along a and 1200 along c, with a harmonic mean of 3.37. Their density-of-states mass, with all bands and valleys, is 4.74 mₑ. At the edge's own wavevector, the next band lies 0.11 eV lower. Among the states within 0.1 eV of the edge, that vertical distance falls to about 0.05 eV.", "The remaining notes are on the crystal's structure and ground state.", "The crystal's relaxation moved far from the starting structure.", "The crystal's strongest bonds, judged by their lengths, formed layers before its relaxation, and now form a three-dimensional network."]}, "run_times": {"this_property": ["r²SCAN+rVV10 single point with band energies, 6 runs (10 atoms, 48 k-points): from 7 s (bands at 101 k-points) to 17 s (bands at 320 k-points) on 16 vCPUs (Intel Xeon), summing to 70 s.", "BoltzTraP2, band interpolation and Boltzmann transport (10 atoms, 5 bands, 470 irreducible k-points): 23 s on 4 vCPUs (Intel Xeon).", "Together these used 20 vCPU-minutes."]}}